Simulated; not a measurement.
{"title": "Diffusion of Ag through hexagonal NbN, by N vacancies", "series": ["Ag in conducting nitrides, on a non-metal's site", "Guests in hexagonal NbN, on the N site"], "method": "Plane-wave PAW DFT in our DFT code, in a neutral periodic cell of the ideal crystal, of fixed size, at 0 K, with no zero-point energy or spin–orbit coupling. The learned potential PET-OMat-S 1.0 proposed starting structures, and gives none of the values. r²SCAN relaxed them with quicker settings: a 2×2×2 k-mesh, a smearing of 0.2 eV, coarser grids, larger cores for a host's late metals, and plane waves that fade out around 390 eV. r²SCAN's energies are single points at those structures, on a 6×6×6 mesh (interpolated from a coarser one) with that cutoff at 510 eV and a search for lower electronic and magnetic states, and are extrapolated from a smearing of 0.1 eV to none. PBEsol, RPBE and optB86b-vdW gave single points on the coarse mesh, with spin only where r²SCAN has moments and with those structures stretched to each one's own lattice, and take r²SCAN's correction for the mesh. ", "search": "The potential found 8 forms and tried 43 paths between them. r²SCAN then made 7 relaxations, screened the saddles that could matter by single points, and made 4 climbing-image elastic bands, from bent starts. No saddle's vibrations were calculated. The search allows one vacancy, within 5.2 Å of the guest, and at most one host atom on a wrong site, so it leaves out clusters of vacancies. This is diffusion through the perfect lattice, while in a real film grain boundaries are often much faster.", "definitions": "The migration barrier is the highest saddle of the lowest path found on which the guest can travel without end, over the defect's lowest form. The pair has to travel as a whole, so the vacancy must also get round the guest, or leave it and come back. A binding energy is positive where the two attract. The activation energies are the highest saddle over the lone guest on its site, with and without the cost of making the vacancy, and hold at low temperature while few guests are paired. But where a vacancy costs less than the binding energy, most guests on these sites are paired in equilibrium, so the one with equilibrium vacancies counts from the pair, and equals the migration barrier. Clusters aren't allowed for. A guest that prefers another sort of site has to pay that difference too. A removed host atom goes to a reservoir at either of two limits. Each is where the host meets that pure element (body-centred cubic Nb; N₂ gas) or, if that comes first, where the other element's vacancies cost nothing. Each method has its own limits, which are named as in r²SCAN. These are outer bounds, which ignore antisites, the host's other compounds and any that the guest would form. A relaxation volume is by how much the defect would swell the crystal at a fixed shape (which the bulk modulus also assumes), and directions are on the conventional cell's three axes.", "known_errors": "Against measurements, the main method's activation energies with equilibrium vacancies, taken at a pure element's chemical potential or midway between the two and not at these records' narrower limits, were 51% off on average (2.25 eV, and at worst 101% too high, for Mo in MoSi₂) for 10 cases in TiC, ZrC, NbC, NiAl, MoSi₂, TiSi₂, CoSi₂ and TiN, and 9 were too high. That misses our mark for the values. The other functionals erred alike. The cell's size and the search's limits explain a part. The rest, which wasn't tested, is probably that real samples are off stoichiometry, and diffuse by clusters of defects or along boundaries. So diffusion in a real film may be many decades faster. The barrier wasn't checked apart from the other terms. In tests, a final mesh 1.6 times as dense moved 9 barriers by 0.01 eV on average (0.4% of their size, and 0.03 eV at most), and 21 vacancies' formation energies by 0.03 eV on average (1.4% of their size, and 0.13 eV at most). Cells of twice the size moved 14 barriers by 0.09 eV on average (3.0% of their size, and 0.39 eV at most), and 12 vacancies' formation energies by 0.07 eV on average (2.3% of their size, and 0.29 eV at most). VASP in our DFT code's place moved 7 barriers by 0.01 eV on average (0.3% of their size, and 0.02 eV at most), and 4 vacancies' formation energies by 0.01 eV on average (0.3% of their size, and 0.02 eV at most). The search can miss a lower path or form. Of 53 routes that a test searched again, twice as hard and with other potentials, 4 ended with a saddle or a resting form over 0.1 eV lower, and 2 with one that much higher, by up to 23% of the barrier. Binding energies are less sure in proportion. The denser mesh moved 7 of them by 0.03 eV on average (9% of their size, and 0.06 eV at most), and the larger cells moved 10 by 0.04 eV (10%, and 0.14 eV at most).", "doubts": ["Some of these results are doubtful; see the notes after them."], "host": {"name": "hexagonal NbN", "structure": "WC type", "space_group": "P-6m2 (187)", "r²SCAN lattice constants, Å": [2.953, 2.953, 2.876], "r²SCAN bulk modulus, GPa": 332, "supercell": "128 sites, at least 11.5 Å from their images", "formation energy, eV per atom": {"r²SCAN": -1.33, "PBEsol": -1.33, "RPBE": -0.95, "optB86b-vdW": -1.34}, "r²SCAN mean Bader charges, e": {"Nb": 1.59, "N": -1.59}, "r²SCAN chemical potentials, in eV from the pure elements'": {"Nb-rich": {"Nb": 0.0, "N": -2.66}, "N-rich": {"Nb": -2.66, "N": 0.0}}}, "values": {"migration barrier, eV": {"r²SCAN": 3.14, "PBEsol": 2.82, "RPBE": 2.79, "optB86b-vdW": 2.89}, "vacancy's formation energy, eV": {"against pure N": {"r²SCAN": 4.62, "PBEsol": 4.64, "RPBE": 3.73, "optB86b-vdW": 4.63}, "Nb-rich": {"r²SCAN": 1.96, "PBEsol": 1.97, "RPBE": 1.82, "optB86b-vdW": 1.96}, "N-rich": {"r²SCAN": 4.62, "PBEsol": 4.64, "RPBE": 3.73, "optB86b-vdW": 4.63}}, "activation energy with equilibrium vacancies, eV": {"Nb-rich": {"r²SCAN": 4.34, "PBEsol": 3.99, "RPBE": 3.82, "optB86b-vdW": 4.05}, "N-rich": {"r²SCAN": 7.0, "PBEsol": 6.65, "RPBE": 5.73, "optB86b-vdW": 6.72}}, "binding energy of the lowest pair, eV": {"r²SCAN": 0.76, "PBEsol": 0.81, "RPBE": 0.79, "optB86b-vdW": 0.81}, "activation energy at a fixed concentration of vacancies, eV": {"r²SCAN": 2.38, "PBEsol": 2.01, "RPBE": 2.0, "optB86b-vdW": 2.08}, "r²SCAN binding energy of a pair 5.11 Å apart, partly with the quicker settings, eV": 0.11, "the path's highest hop that moves the guest": {"in which": "the guest moves 2.58 Å", "its top over the lowest pair, eV": {"r²SCAN": 1.06, "PBEsol": 1.2, "RPBE": 1.08, "optB86b-vdW": 1.2}}, "directions": "That barrier is for travel within the (0 0 1) plane or any equivalent. A vacancy that goes further than 5.2 Å from the guest wasn't tried, and might open more directions at that barrier.", "migration barrier in all three dimensions (an upper bound), eV": {"r²SCAN": 4.39, "PBEsol": 4.35, "RPBE": 3.92, "optB86b-vdW": 4.31}, "agreement": "r²SCAN, PBEsol, RPBE and optB86b-vdW put the migration barrier from 2.79 to 3.14 eV, a spread of 11% of r²SCAN's value."}, "rates": {"about": "Each is log₁₀ of a rate in s⁻¹, as ν exp(−E/kT) with that functional's energy. ν is 10 THz, the frequency in a sine-shaped well of the limiting hop's r²SCAN height, length and mass. That leaves out the entropy and the number of equivalent hops, which can add two or more decades, and an error of 0.1 eV is 0.75 decades at 400 °C.", "one pair's passages over the highest saddle": {"100 °C": {"r²SCAN": -29.4, "PBEsol": -25.1, "RPBE": -24.7, "optB86b-vdW": -26.0}, "400 °C": {"r²SCAN": -10.5, "PBEsol": -8.1, "RPBE": -7.9, "optB86b-vdW": -8.6}, "800 °C": {"r²SCAN": -1.7, "PBEsol": -0.2, "RPBE": -0.1, "optB86b-vdW": -0.6}}}, "the lowest form, in r²SCAN": {"form": "The guest is on a site of N, 0.54 Å from its centre. Empty or shared sites: Nb (1.7 Å from the guest), N (3.7 Å from the guest). An atom of Nb (2.5 Å from the guest) lies off the sites, 2.16 Å from an atom of N.", "guest's nearest atoms' distances, Å": {"Nb": [2.41, 2.41, 2.45, 2.46, 2.65, 2.7], "N": [2.69, 2.69, 2.79, 2.95, 3.1]}, "guest's Bader charge, e": -0.67, "guest's Bader volume, Å³": 15.8, "guest's moment, μB": 0.0, "relaxation volume, Å³": 15.1, "atoms around the guest (x y z from it, Å)": "Nb -1.99 0.63 1.19; Nb 1.33 0.67 -1.89; Nb -0.36 -2.11 1.18; Nb 1.80 0.50 1.61; Nb -1.82 0.62 -1.82; N -0.37 -0.30 2.65; N 1.23 2.35 -0.45; Nb -0.30 -1.99 -1.81; N 2.75 -0.25 -0.40; N -1.81 2.30 -0.35; N 1.15 -2.85 -0.37; N -0.30 -0.25 -3.23; Nb -0.29 3.09 1.08; N -3.28 -0.25 -0.35; N -1.78 -2.84 -0.33; Nb 2.64 -2.02 1.04"}, "the highest saddle, in r²SCAN": {"on a hop in which": "an atom of N moves 3.11 Å", "that atom's nearest atoms' distances, Å": {"Nb": [2.08, 2.09, 2.19, 2.19], "Ag": [2.15]}, "guest's nearest atoms' distances, Å": {"N": [2.15], "Nb": [2.38, 2.38, 2.43, 2.43, 2.5, 2.5]}, "guest's Bader charge, e": -0.6, "guest's Bader volume, Å³": 14.2, "guest's moment, μB": 0.0, "relaxation volume, Å³": 18.2, "atoms around the guest (x y z from it, Å)": "N 2.07 -0.57 -0.01; Nb -1.49 1.05 -1.53; Nb -1.49 1.05 1.53; Nb 0.18 -1.87 1.54; Nb 0.19 -1.88 -1.53; Nb 1.73 0.98 -1.50; Nb 1.74 0.98 1.51; N -1.32 -2.55 0.00; N -2.88 0.12 0.00; N 0.16 0.08 -2.93; N 0.15 0.08 2.93; N -1.40 2.69 0.00; N 1.64 2.64 0.00"}, "path": {"about": "Energies here are r²SCAN's with the quicker settings, over form A, which is the lowest with the final ones. These hops can be repeated without end, and each round advances the guest by 2.56 Å along [2 1 0] on average.", "forms": {"A": {"energy, eV": 0.0, "form": "The guest is on a site of N, 0.54 Å from its centre. Empty or shared sites: Nb (1.7 Å from the guest), N (3.7 Å from the guest). An atom of Nb (2.5 Å from the guest) lies off the sites, 2.16 Å from an atom of N."}, "B": {"energy, eV": 0.08, "form": "The guest is on a site of N, 0.19 Å from its centre. Empty site: N (2.8 Å from the guest)."}}, "hops": [{"from": "B", "to": "B", "in which": "an atom of N moves 3.11 Å", "top, eV": 3.14}, {"from": "B", "to": "B", "in which": "an atom of N moves 2.95 Å", "top, eV": 2.69}, {"from": "B", "to": "B", "in which": "the guest moves 2.58 Å", "top, eV": 1.1}]}, "notes_on_the_results": {"doubts": ["A host atom's hop limits the path, and atoms can take wrong sites well under its top. Cycles with two host atoms on wrong sites weren't tried, so the barrier is an upper bound.", "The host's atoms are arranged otherwise in the lowest pair than round the lone vacancy. The other methods take r²SCAN's choice for each, which may itself make their binding energies differ."]}, "run_times": ["r²SCAN relaxation of the perfect supercell, in our DFT code (128 atoms): 78 s on 16 vCPUs (AMD EPYC).", "r²SCAN single points at the full cutoff, on the fine mesh with a search for lower electronic states, and on the coarse mesh, in our DFT code, 8 runs (127 to 128 atoms): 504 to 4,277 s each on 16 vCPUs (AMD EPYC, AMD EPYC 9755, Intel Xeon).", "single points in PBEsol, RPBE, optB86b-vdW, in our DFT code, 4 runs (127 to 128 atoms): 111 to 3,607 s each on 8 vCPUs (AMD EPYC, Intel Xeon).", "relaxations of a reference crystal or molecule in each functional, in our DFT code, 8 runs (1 to 2 atoms): 7 to 19 s each on 8 vCPUs (AMD EPYC).", "a search for forms and paths with the learned potential PET-OMat-S 1.0, which only proposes structures (127 atoms): 454 s on 8 vCPUs (Intel Xeon).", "a stretch of the search for the lowest path, which is many r²SCAN relaxations and elastic bands, in our DFT code (127 atoms): 1,435 s on 16 vCPUs (AMD EPYC).", "single points in HSE06, in our DFT code (127 atoms): 124 s on one H100.", "a search for single sites' forms with the learned potential PET-OMat-S 1.0, which only proposes structures, 2 runs (127 to 128 atoms): 43 to 200 s each on 4 vCPUs (AMD EPYC, Intel Xeon).", "r²SCAN relaxations of one site, in our DFT code, 2 runs (127 to 128 atoms): 66 to 100 s each on 8 vCPUs (AMD EPYC)."]}